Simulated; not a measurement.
{"formula": "KTiO(AsO4)", "space_group": "Pna2_1", "property": "relaxed structure and ground state", "method": {"name": "r²SCAN0", "program": "dft", "in_general": "The crystal is relaxed with density functional theory in a plane-wave PAW code, using r²SCAN0, a hybrid of r²SCAN with a quarter of exact exchange, with spin. DFT starts from a learned potential's guess (PET-MAD or PET-OMat) where that lies near the starting structure, and from the starting structure too where the guess goes far. A few collinear magnetic orders are tried wherever a moment survives, and the relaxation keeps the starting symmetry unless such an order lowers it. All this is at 0 K, for perfectly ordered crystals, without zero-point energy, spin–orbit coupling, a Hubbard U or long-range dispersion forces. Here r²SCAN relaxes each crystal first and searches its magnetic orders. r²SCAN0 then relaxes it again on a coarser k-mesh, and its energy is corrected to the usual mesh by the change that r²SCAN shows between the two. In HSE06, where we tested it, that leaves an error of about 2 meV per atom in an insulator, and up to 20 in a metal. Where both functionals give a crystal no moments and a gap of over 0.15 eV, and r²SCAN shows that the coarser mesh displaces its structure, that is corrected in the same way."}, "values": {"volume_Å3_per_atom": 14.3, "density_g_per_cm3": 3.51, "band_gap_eV": 6.09, "least_direct_gap_eV": 6.09, "magnetic_order": "none"}, "structure": {"cell": {"a": 13.057, "b": 6.544, "c": 10.709}, "sites": [["K", "4a", 0.1086, 0.2002, 0], ["K", "4a", 0.1255, 0.779, 0.2557], ["Ti", "4a", 0.1274, 0.5062, 0.5604], ["Ti", "4a", 0.246, 0.7671, 0.8121], ["As", "4a", 0.0019, 0.3319, 0.3044], ["As", "4a", 0.1812, 0.0083, 0.5531], ["O", "4a", 0.0071, 0.5363, 0.671], ["O", "4a", 0.0131, 0.4985, 0.4194], ["O", "4a", 0.099, 0.8232, 0.826], ["O", "4a", 0.106, 0.1843, 0.2866], ["O", "4a", 0.107, 0.2086, 0.5825], ["O", "4a", 0.1083, 0.8075, 0.5185], ["O", "4a", 0.2177, 0.5609, 0.6759], ["O", "4a", 0.2199, 0.4557, 0.4258], ["O", "4a", 0.2394, 0.5414, 0.9312], ["O", "4a", 0.2414, 0.4663, 0.1747]], "relaxed_in": "r²SCAN0", "starting_structure": "a measured one from the Crystallography Open Database", "before_relaxation": {"space_group": "Pna2_1", "cell": {"a": 13.13, "b": 6.581, "c": 10.781}, "sites": [["K", "4a", 0.1075, 0.1977, 0], ["K", "4a", 0.1227, 0.7802, 0.2568], ["Ti", "4a", 0.1256, 0.5058, 0.5689], ["Ti", "4a", 0.2472, 0.7678, 0.819], ["As", "4a", 0.0019, 0.3304, 0.3113], ["As", "4a", 0.1814, 0.0065, 0.5592], ["O", "4a", 0.0066, 0.5341, 0.6784], ["O", "4a", 0.0129, 0.4948, 0.4274], ["O", "4a", 0.0988, 0.8262, 0.8311], ["O", "4a", 0.1061, 0.1822, 0.2926], ["O", "4a", 0.1057, 0.2065, 0.5872], ["O", "4a", 0.1081, 0.8057, 0.5229], ["O", "4a", 0.2177, 0.5555, 0.6813], ["O", "4a", 0.2206, 0.4569, 0.4313], ["O", "4a", 0.238, 0.5414, 0.9376], ["O", "4a", 0.2404, 0.4648, 0.18]]}}, "measured": ["Measured at an unlisted temperature: a = 13.130 Å, b = 6.581 Å and c = 10.781 Å (Mayo et al., Acta Crystallographica B, 1994; COD 2101228). The relaxed volume is 1.8% smaller. In the measured cell, the relaxed fractional coordinates put every atom within 0.07 Å of its measured place."], "notes_on_the_results": {"notes": ["Relaxed KTiO(AsO₄): space group Pna2_1, 64 atoms in the primitive cell, 14.30 Å³ per atom, 3.51 g/cm³", "Neighbours: K1 has 9 O at 2.67 to 3.09 Å. K2 has 9 O (8 at 2.69 to 3.10 and 1 at 3.56 Å) [3 more O at 3.91 to 3.99 Å]. Ti1 and Ti2 have 6 O at 1.75 to 2.12 Å [TiO₆ octahedron, uneven bonds, angles 77 to 102°]. As1 and As2 have 4 O at 1.65 to 1.68 Å [AsO₄ tetrahedron, angles 105 to 114°]. O1, O2, O6 and O9 have 1 As at 1.65 to 1.68 Å, 1 Ti at 1.95 to 2.12 Å (As–O–Ti 125 to 130°) and 2 K at 2.67 to 3.10 Å. O3 has 1 As at 1.68 Å, 1 Ti at 1.96 Å (As–O–Ti 130°) and 1 K at 3.09 Å. O4 and O10 have 1 As at 1.67 to 1.68 Å, 1 Ti at 1.97 to 2.03 Å (As–O–Ti 127 to 130°) and 2 K (1 at 2.69 and 1 at 3.07 to 3.09 Å). O5 has 1 As at 1.66 Å, 1 Ti at 1.98 Å (As–O–Ti 132°) and 1 K at 3.56 Å. O7 has 2 Ti at 1.75 and 2.02 Å (141° apart) and 2 K at 2.89 and 3.09 Å. O8 has 2 Ti at 1.79 and 1.91 Å (142° apart) and 2 K at 2.86 and 3.05 Å. The shortest K–As distance is 3.38 Å, Ti–Ti 3.50 Å, K–Ti 3.66 Å and K–K 3.89 Å.", "Formation energy: −2.395 eV per atom, from bcc K (space group Im-3m), ω-Ti (space group P6/mmm; r²SCAN0 puts this form 25 meV per atom lower than hcp Ti), grey As (space group R-3m) and O₂ molecules.", "Magnetism: no moments.", "r²SCAN had relaxed the crystal to 14.58 Å³ per atom.", "Band gap (r²SCAN0): 6.09 eV, direct, at Γ. On this structure r²SCAN's gap is 3.76 eV, and direct."]}, "run_times": {"this_calculation": ["The learned potential PET-MAD, first guess at the structure, which DFT may not use (64 atoms): 21 s on 4 vCPUs (AMD EPYC).", "r²SCAN single point, 3 runs (64 atoms): from 25 s (12 k-points, spin-polarised) to 97 s (54 k-points) on 16 vCPUs, summing to 3.5 min.", "r²SCAN single point (64 atoms, 4 k-points): 29 s on 4 vCPUs (AMD EPYC).", "r²SCAN relaxation (64 atoms, 12 k-points, 7 steps): 35 s on 16 vCPUs (AMD EPYC).", "r²SCAN0 relaxation (64 atoms, 4 k-points, 7 steps): 4.4 min on 32 vCPUs (Intel Xeon).", "r²SCAN single point with band energies, 2 runs (64 atoms, 12 k-points): 24 s (bands at 15 k-points) and 73 s (bands at 39 k-points) on 16 vCPUs (AMD EPYC).", "r²SCAN0 single point with band energies (64 atoms, 8 k-points, bands at 1 k-point): 86 s on 32 vCPUs (AMD EPYC).", "Together these used 4.7 vCPU-hours."]}}